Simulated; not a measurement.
{"formula": "SrPtAuSn2", "space_group": "P4/nmm", "property": "electric field gradients and quadrupole couplings", "method": {"name": "r²SCAN", "program": "dft", "known_error": "These runs use's own PAW data, which differ from the ground state's."}, "notes": ["The gradients are for atoms at rest. Vzz is the tensor's principal value of largest size. A coupling is the size of eQVzz/h, for the isotope's tabulated quadrupole moment Q (Stone, IAEA, INDC(NDS)-0833, 2021). A site's number counts its element's sites in the structure's order.", "Spin–orbit coupling is left out, which can move the gradients at and beside Pt, Au and Sn. In our tests it moved some heavy elements' by next to nothing, and Bi's in Bi₂Se₃ by over half.", "We haven't compared a gradient at Pt with measurement, so the known error doesn't cover it."], "caution": "Some of these results are doubtful; see the notes after them.", "structure": {"origin_choice": 2, "cell": {"a": 4.723, "c": 10.766}, "sites": [["Sr", "2c", 0.25, 0.25, 0.2459], ["Pt", "2c", 0.25, 0.25, 0.6194], ["Au", "2a", 0.75, 0.25, 0], ["Sn", "2b", 0.75, 0.25, 0.5], ["Sn", "2c", 0.25, 0.25, 0.8633]], "relaxed_in": "r²SCAN", "starting_structure": "a guess, made by putting other elements into another crystal's structure, and relaxing or resizing it with learned potentials"}, "values": {"sites": {"Sr": {"Vzz_1e21_V_per_m2": 1.46, "asymmetry": 0.0, "isotope": "87Sr", "quadrupole_coupling_size_MHz": 10.7, "highest_NQR_line_MHz": 1.79}, "Pt": {"Vzz_1e21_V_per_m2": -2.05, "asymmetry": 0.0}, "Au": {"Vzz_1e21_V_per_m2": -4.59, "asymmetry": 0.0, "Vzz_axis": "along c", "isotope": "197Au", "quadrupole_coupling_size_MHz": 60.8, "highest_NQR_line_MHz": 30.4}, "Sn1": {"Vzz_1e21_V_per_m2": -6.77, "asymmetry": 0.0}, "Sn2": {"Vzz_1e21_V_per_m2": -1.42, "asymmetry": 0.0}}}, "ground_state": {"method": "r²SCAN", "program": "dft", "energy_above_hull_meV_per_atom": 0, "magnetic_order": "none"}, "notes_on_the_results": {"notes": ["At Au, a coarser mesh of k-points changes the gradient by 10%.", "By Löwdin's projections in the DFT code, Au's d orbitals hold 9.66 electrons, and dxy + dx²−y² − (dxz + dyz)/2 − dz² is +0.01, with z along the axis of Vzz. These counts move charge from anions to cations, so they compare only between sites with like neighbours, and to about 0.03 electron. A positive imbalance makes Vzz more positive, but uneven p orbitals, which aren't counted, often outweigh it.", "The gradient at Pt is what is left of large parts that cancel.", "The gradient at Au is less sure than the known error says. Those of linear gold(I) were 11 to 38% too small, and those of square-planar gold(III) up to 1.9 mm/s off, most of all where the measured one is near zero.", "At Sr, Pt, Sn1 and Sn2, a coarser mesh of k-points may change the gradient by up to a quarter, or by 0.04 × 10²¹ V/m² where it is small."]}, "run_times": {"this_property": ["r²SCAN single point with electric field gradients (10 atoms, 1,620 k-points): 2.6 min on 4 vCPUs (Intel Xeon).", "r²SCAN single point with electric field gradients on a coarser k-mesh as a check (10 atoms, 768 k-points): 35 s on 4 vCPUs (Intel Xeon).", "r²SCAN single point (10 atoms, 384 k-points): 34 s on 4 vCPUs (AMD EPYC).", "Together these used 15 vCPU-minutes."]}}